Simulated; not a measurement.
{"formula": "ErCrO4", "space_group": "I4_122", "property": "magnetic ordering temperature, exchange couplings and magnons", "method": {"name": "r²SCAN+U (U = 1 eV on Cr) fit to collinear orders' energies, with a classical Monte Carlo", "program": "Our DFT code and UppASD 6.0.2", "known_error": "On oxides and fluorides with a U it was mostly too low, and came within a quarter of the measured ordering temperature for 7 of 9 in our first test but only 1 of 11 in a second, where it gave 0.1 to 2 times the measured one, and it was far too high for a ferromagnetic iodide."}, "notes": ["The couplings are from the energies of collinear orders, with the relaxed crystal held. 13 runs were made, in cells of up to 24 atoms. The k-meshes have 54 to 125 points.", "The Curie–Weiss temperature is much rougher than an ordering temperature, and can have the wrong sign where couplings compete.", "A coupling's neighbours are the number of such pairs that an atom of its first site has, on average.", "With the same couplings, quantum spins S would have mean-field and Curie–Weiss temperatures (S + 1)/S times as large as these classical ones.", "With a U the couplings and magnons may still be too strong. Classical spins order too low, which can hide that in the temperature.", "The remaining notes are on the crystal's structure and ground state.", "Er is calculated as trivalent, with its 4f electrons held in the core, so their moment and levels are left out. Its PAW file is pslibrary's, regenerated with an added f projector that was set by agreement with VASP.", "r²SCAN+U can choose the wrong magnetic order, or give one to a crystal that really has none.", "With a U, an order of the d orbitals can distort a crystal far more than it really does."], "structure": {"cell": {"a": 7.046, "c": 6.193}, "sites": [["Er", "4a", 0, 0, 0], ["Cr", "4b", 0, 0, 0.5], ["O", "16g", 0.0048, 0.6841, 0.9256]], "relaxed_in": "r²SCAN+U (U = 1 eV on Cr)", "starting_structure": "a measured one from the Crystallography Open Database"}, "values": {"curie_temperature_without_4f_moments_K": 47, "mean_field_temperature_without_4f_moments_K": 67, "curie_weiss_temperature_without_4f_moments_K": 67, "model_keeps_the_order": true, "magnon_bandwidth_meV": 66, "spin_wave_stiffness_meV_Å2": 100, "exchange_stiffness_pJ_per_m": 0.52, "mean_spins_with_what_they_induce_μB": {"Cr": 1.0}, "chief_couplings": [{"pair": "Cr–Cr", "distance_Å": 3.85, "neighbours": 4, "J_meV": 3.57}, {"pair": "Cr–Cr", "distance_Å": 5.83, "neighbours": 4, "J_meV": 0.53}, {"pair": "Cr–Cr", "distance_Å": 5.87, "neighbours": 4, "J_meV": 0.22}, {"pair": "Cr–Cr", "distance_Å": 5.87, "neighbours": 4, "J_meV": 0.14}, {"pair": "Cr–Cr", "distance_Å": 6.19, "neighbours": 2, "J_meV": -0.3}]}, "measured": ["The measured magnetic order is ferromagnetic, by neutron depolarisation, on a powder, at low temperature (Jimenez-Melero et al., Physica, 2004). The calculation holds the 4f electrons of Er in the core, and so leaves out their moments.", "The measured Curie temperature is 15 K (quoted by Jimenez-Melero et al., Physica, 2004). The calculation holds the 4f electrons of Er in the core, and so leaves out their moments.", "A real order can be non-collinear, or repeat over a longer distance than any of the few arrangements that are calculated."], "ground_state": {"method": "r²SCAN+U", "program": "our DFT code", "energy_above_hull_meV_per_atom": 0, "magnetic_order_without_4f_moments": "ferromagnetic"}, "notes_on_the_results": {"notes": ["They are fitted to E = −Σ J e·e over pairs of unit vectors, so a positive J favours parallel spins. There are 6 couplings, out to 7.0 Å, which take in those of longer bonds. Of the couplings, 1 is too small to tell from none, and taken as none. The fit misses the energies by 0.07 meV per spin, where those energies span 16 meV per spin. The 4f spins of Er are left out, since those electrons are held in the core. So these results are for the other spins alone. In the real crystal the 4f spins couple to those, which can change the order, its temperature and its magnons, most where the other spins' own couplings are weak.", "All of one atom's couplings add up to: Cr +17.2 meV.", "In the model this order is stable against every small turn, so no spiral, canting or other order lies lower.", "The magnons are from linear spin-wave theory without anisotropy. Their stiffness is the geometric mean of three principal values that run from 70 to 120 meV Å².", "The remaining notes are on the crystal's structure and ground state.", "The crystal's structure is within 0.1 Å of space group I4_1/amd.", "The crystal's relaxation began in space group I4_1/amd with 12 atoms in the primitive cell, and didn't keep that symmetry.", "In our tests on oxides of tetravalent or pentavalent Cr, so narrow a gap in r²SCAN with a U was typically a quarter of HSE06's. So it may be several times too narrow, though the only one that we could set against measurement was too wide."]}, "run_times": {"this_property": ["Our DFT code, r²SCAN+U single point, 5 runs (spin-polarised): from 23 s (12 atoms, 5×5×5 k-mesh) to 81 s (24 atoms, 54 k-points) on 4 vCPUs (AMD EPYC), summing to 4.5 min.", "Our DFT code, r²SCAN+U single point, 8 runs (24 atoms, spin-polarised): from 20 s (75 k-points) to 33 s (63 k-points) on 16 vCPUs (AMD EPYC), summing to 3.3 min.", "UppASD, classical Heisenberg Monte Carlo temperature scan with the model's ground state and spin waves (2 spins and 18 couplings per cell, supercells of some thousands of spins): 28 s on 16 vCPUs (Intel Xeon).", "Together these used 78 vCPU-minutes."]}}